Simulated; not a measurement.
{"formula": "PbErCuS3", "space_group": "Cmcm", "property": "band gap", "method": {"name": "HSE06, without phonons or spin–orbit coupling, but for the values that name the coupling", "program": "Our DFT code (and our DFT code for the ground state's spin–orbit coupling)", "known_error": "In our tests on 56 compounds of Tl, Pb or Bi, HSE06 without spin–orbit coupling missed the measured gap by 0.5 eV on average, and was usually too wide."}, "notes": ["HSE06's band edges were sought on its k-mesh, at points where the ground state's bands lie at or near their edges, and where its own levels pointed to a narrower gap. So a place that symmetry doesn't fix is usually taken from those bands, and is only rough.", "Real 4f levels can lie within the gap, and absorb light below it.", "In our tests on 16 gaps under 4 eV, HSE06 with the coupling was 0.2 eV narrower than measured on average, and it can be 1 eV narrower in an ionic crystal.", "Coordinates of k are in the reciprocal axes of the conventional cell.", "The remaining notes are on the crystal's structure and ground state.", "Er is calculated as trivalent, with its 4f electrons held in the core, so their moment and levels are left out. Its PAW file is pslibrary's, regenerated with an added f projector that was set by agreement with VASP."], "values": {"band_gap_eV": 2.41, "gap_type": "indirect", "valence_top_at": "Γ", "conduction_bottom_at": "near k = (0.37, 1, 0)", "least_direct_gap_eV": 2.6, "least_direct_gap_at": "zone-boundary point k = (0, 1, 0)", "band_gap_with_spin_orbit_eV": 2.05, "least_direct_gap_with_spin_orbit_eV": 2.39}, "structure": {"cell": {"a": 3.891, "b": 12.992, "c": 10.126}, "sites": [["Pb", "4c", 0, 0.2474, 0.25], ["Er", "4a", 0, 0, 0], ["Cu", "4c", 0, 0.5301, 0.25], ["S", "4c", 0, 0.9249, 0.25], ["S", "8f", 0, 0.364, 0.5669]], "relaxed_in": "r²SCAN", "starting_structure": "a calculated one from the Materials Project"}, "ground_state": {"method": "r²SCAN", "program": "Our DFT code, and our DFT code for spin–orbit coupling", "energy_above_hull_meV_per_atom": 0, "band_gap_eV": 1.77, "band_gap_with_spin_orbit_eV": 1.41, "magnetic_order_without_4f_moments": "none"}, "notes_on_the_results": {"notes": ["The gap with spin–orbit coupling is HSE06's, less the 0.36 eV that the coupling takes from the gap in r²SCAN on this structure. That is only an estimate. The least direct gap with it is estimated in the same way. HSE06 itself wasn't run with the coupling, which the build that ran it can't add with 4f electrons in the core.", "The remaining notes are on the crystal's structure and ground state.", "The crystal's relaxation began in space group Cmc2_1 with 12 atoms in the primitive cell, and ended within 0.03 Å of the higher symmetry of space group Cmcm.", "The earlier builds can't add it with PAW files that hold 4f electrons in the core. The two runs' gaps are 1.40 eV with the coupling and 1.76 eV without it, and the gap that is given adds that change to the ground state's own."]}, "run_times": {"this_property": ["Our DFT code, HSE06 single point with band energies (12 atoms, 48 k-points, bands at 2 k-points): 61 s on 16 vCPUs (AMD EPYC)."]}}